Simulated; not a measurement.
{"formula": "Mg2Ag9Ga", "space_group": "P4/mmm", "property": "optical response and colour of a metal", "method": {"name": "r²SCAN", "program": "dft", "known_error": "In our tests on 21 metals, its reflectance near 633 nm missed the measured one by 4 percentage points in the median, but by 19 to 28 in copper, TiN and AuAl₂, and in an earlier test by 38 in VN."}, "notes": ["The spectrum is that of independent particles, without local fields or spin–orbit coupling. The free electrons' damping isn't calculated, but taken as 0.1 eV. The transitions between bands are smeared by 0.1 eV, and their lifetimes, which would smooth peaks and dips, are left out.", "A reflectance is a flat surface's at normal incidence, and the colour is that of its mirror reflection in daylight. They and ε are means over polarisations. The film is free-standing and has that mean ε, and the sunlight is AM1.5G. The sphere is far smaller than the wavelength, and a value for a range is a mean over photon energy. The dip is the lowest clear local minimum from 390 to 750 nm, and its place is only rough.", "r²SCAN puts the filled d bands of Ag too high, so any transitions from them begin too low, in a true metal by some tenths of an eV.", "The lowest plasmon is taken as the first energy at which ε₁ rises through zero with an ε₂ under 2, or under 5 if that zero is sharp. The strongest peak of energy loss can lie far higher."], "values": {"unscreened_plasma_energy_of_free_electrons_eV": 7.72, "least_unscreened_plasma_energy_over_polarisations_eV": 7.48, "polarisation_of_plasmon_and_onset": "none, as they are those of the mean ε", "lowest_plasmon_eV": 7.53, "interband_onset_eV": null, "reflectance_percent": {"450 nm": 53, "550 nm": 77, "633 nm": 88, "650 nm": 89}, "permittivity_at_633_nm": {"ε1": -15, "ε2": 4.2}, "dip_in_reflectance": {"wavelength_nm": 440, "reflectance_percent": 53}, "interband_ε2": {"0.5 eV": 83, "0.75 eV": 27, "1 eV": 13, "1.25 eV": 6.6, "1.5 eV": 3.9, "2 eV": 3.5, "3 eV": 6.9, "5 eV": 3.4}, "plasmonic_quality_−ε1/ε2_at_633_nm": 3.6, "colour_CIELAB": {"L*": 91, "a*": 0, "b*": 17, "C*": 17}, "sunlight_absorbed_by_an_opaque_piece_percent": 15, "daylight_through_a_10_nm_film_percent": 48, "width_of_hyperbolic_range_eV": 0.0, "absorption_of_a_small_sphere_in_water_um2_per_um3": {"400 to 700 nm": 27, "700 to 1350 nm": 0.93}, "mean_interband_ε2_from_800_to_2500_nm": 20}, "structure": {"cell": {"a": 4.136, "c": 12.123}, "sites": [["Mg", "2g", 0, 0, 0.3326], ["Ag", "1c", 0.5, 0.5, 0], ["Ag", "2e", 0, 0.5, 0.5], ["Ag", "2h", 0.5, 0.5, 0.3319], ["Ag", "4i", 0, 0.5, 0.1639], ["Ga", "1a", 0, 0, 0]], "relaxed_in": "r²SCAN", "starting_structure": "a calculated one from the Alexandria database"}, "ground_state": {"method": "r²SCAN", "program": "dft", "energy_above_hull_meV_per_atom": 14, "magnetic_order": "none"}, "notes_on_the_results": {"notes": ["The free electrons' plasma energy is 7.72 eV (7.8 across c and 7.5 along c). With the transitions between bands, the lowest plasmon lies at 7.53 eV, where the mean ε₁ rises through zero and ε₂, with the free electrons' part, is 2.0. By axis, the lowest plasmons are: 7.54 eV across c and 7.50 eV along c.", "Up to 8 eV, the mean ε₂ of the transitions between bands has a local peak of 7.5 at 2.9 eV. It is already over 1 at 0.3 eV, the lowest energy that is looked at, so no onset is given. A clear window, in which it stays under 1 just above the plasmon, is looked for only where the plasmon lies under 5 eV.", "Between 0.5 and 5 eV, a small sphere of it in water absorbs with its most prominent peak at 2.65 eV, where its cross-section for each volume is 50 μm² per μm³ and ε is −4.7 + 5.1i for the polarisation that absorbs most. By 5 eV that cross-section has risen further, to 117. The sphere's plasmon needs ε₁ near −3.5 and a small ε₂."]}, "run_times": {"this_property": ["r²SCAN single point with independent-particle optics (12 atoms, 288 k-points, 168 bands, k·p interpolation between the k-points): 2.0 min on 4 vCPUs (AMD EPYC)."]}}